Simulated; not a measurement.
{"formula": "VSbSe", "space_group": "C2/m", "property": "plasma frequency and Fermi velocity", "method": {"name": "r²SCAN+rVV10", "program": "The DFT code and BoltzTraP2 26.3.1", "known_error": "In our tests on 28 metals, its plasma frequencies missed the measured ones by 13% in the median and were mostly too high, most of all in the magnets Fe and FeSn, at 1.7 and 2.6 times the measured."}, "notes": ["BoltzTraP2 interpolated the bands from 551 irreducible k-points. The sums over the Fermi surface are at 300 K, without spin–orbit coupling. The plasma frequency is Drude's, unscreened. All electrons are taken to have one mean free path λ, which isn't calculated. Correlations that make electrons heavier are left out.", "These are the figures of the magnetic order that is given, and can change much with that order.", "The remaining notes are on the crystal's structure and ground state.", "r²SCAN+rVV10 can give a metal moments that are too large, or that the real one lacks, and can choose the wrong order."], "structure": {"cell": {"a": 14.405, "b": 3.371, "c": 6.92, "beta": 122.98}, "sites": [["V", "4i", 0.2396, 0, 0.3075], ["Sb", "4i", 0.1507, 0, 0.8289], ["Se", "4i", 0.3886, 0, 0.7124]], "relaxed_in": "r²SCAN+rVV10", "starting_structure": "a calculated one from the Alexandria database"}, "values": {"plasma_frequency_eV": 1.54, "rms_fermi_velocity_1e5_m_per_s": 2.37, "resistivity_times_mean_free_path_1e-16_ohm_m2": 62.9, "lowest_plasma_frequency_eV": 0.81, "highest_plasma_frequency_eV": 2.31, "resistivity_times_mean_free_path_along_best_axis_1e-16_ohm_m2": 33.7, "resistivity_times_mean_free_path_along_worst_axis_1e-16_ohm_m2": 185}, "ground_state": {"method": "r²SCAN+rVV10", "program": "dft", "energy_above_hull_meV_per_atom": 211, "magnetic_order": "antiferromagnetic"}, "notes_on_the_results": {"notes": ["The plasma frequency is 2.31 eV along b, 1.06 at 6° from c and 0.81 at 6° from the normal to the bc plane, with a root mean square of 1.54. On their own k-mesh, these sums have 0.38 states per eV and atom at the Fermi level.", "The resistivity times λ is 33.7 × 10⁻¹⁶ Ω m² along b, 79.7 at 5° from c and 185 at 5° from the normal to the bc plane, with a harmonic mean of 62.9."]}, "run_times": {"this_property": ["r²SCAN+rVV10 single point with band energies, 5 runs (12 atoms, 400 k-points, spin-polarised): from 28 s (bands at 88 k-points) to 88 s (bands at 551 k-points) on 16 vCPUs, summing to 4.9 min.", "BoltzTraP2, band interpolation and Boltzmann transport, 3 runs (12 atoms, 14 bands): from 3 s (88 irreducible k-points) to 4 s (551 irreducible k-points) on 4 vCPUs (AMD EPYC), summing to 10 s.", "Together these used 79 vCPU-minutes."]}}